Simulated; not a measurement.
{"formula": "ZnGe(SO4)3", "space_group": "R3c", "property": "second-order optical susceptibility", "method": {"name": "r²SCAN perturbation theory to third order, for the electrons at low frequency with the ions held", "program": "The DFT code, with our own scripts for the figures over directions", "known_error": "In our tests on 17 crystals with gaps over 1.5 eV in r²SCAN, a main entry was typically 15% from the one measured with infrared light and at worst 3 times it, in NaNO₂, and small entries were far rougher."}, "notes": ["The response has local fields but no excitons, and keeps r²SCAN's own gap, which is about 3.7 eV on its k-mesh, though a mesh can miss the band edges.", "d is half of χ⁽²⁾, in Voigt's notation with x along a and z along c. Symmetry, and Kleinman's at low frequency, gives the entries that aren't listed, and all change sign in the inverted crystal.", "A powder's d is Kurtz and Perry's root mean square over orientations, which ignores phase matching. The largest d is a size, without its sign.", "Miller's ratio is the powder's d over the cube of the mean linear susceptibility.", "r²SCAN can make the gap of an oxide of Zn far too narrow and the electrons' response too large, as in our tests it made ZnO's d₃₃ three times what Zu et al. (arXiv:2304.14532) measured.", "The remaining notes are on the crystal's structure and ground state.", "The gap in r²SCAN is typically 20 to 30% too narrow, by our tests."], "caution": "The crystal's structure or ground state is in some doubt; see the notes after the results.", "values": {"powder_d_pm_per_V": 0.67, "largest_d_with_pump_and_harmonic_polarised_alike_pm_per_V": 0.84, "light_polarised_for_that_d": "at θ = 87° from z and φ = −30° from x", "d_pm_per_V": {"d22": 0.83, "d33": 0.78, "d31": 0.04}, "refractive_indices_for_light_polarised": {"across c": 1.629, "along c": 1.643}, "miller_ratio_pm_per_V": 0.144}, "structure": {"cell": {"a": 7.963, "c": 23.209}, "sites": [["Zn", "6a", 0, 0, 0.0047], ["Ge", "6a", 0, 0, 0.1988], ["S", "18b", 0.0545, 0.3668, 0.2712], ["O", "18b", 0.0791, 0.2276, 0.5623], ["O", "18b", 0.0938, 0.2137, 0.2485], ["O", "18b", 0.0953, 0.478, 0.6231], ["O", "18b", 0.1925, 0.4379, 0.3225]], "relaxed_in": "r²SCAN", "starting_structure": "a calculated one from the Materials Project"}, "ground_state": {"method": "r²SCAN", "program": "dft", "energy_above_hull_meV_per_atom": 3, "magnetic_order": "none"}, "notes_on_the_results": {"notes": ["The remaining notes are on the crystal's structure and ground state.", "The crystal's relaxation moved far from the starting structure."]}, "run_times": {"this_property": ["r²SCAN DFPT Raman tensors and χ⁽²⁾ with their ground state (34 atoms, 2×2×2 k-mesh, 3×3×3 k-mesh for the density and further k-points of its own for the field's response): 2.6 min on 16 vCPUs (Intel Xeon)."]}}